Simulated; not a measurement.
{"step": "cyclo[CH(SiI3)CHCHCHCH]* → cyclo[CH(SiI2)CHCHCHCH]* + I*", "face": "MnP-type RhSi(011)", "about": "Part of a network of reactions for the thermal atomic layer deposition of RhSi on itself. The slab was cut from the crystal at rev-vdW-DF2's lattice (a = 5.570, b = 3.107, c = 6.393 Å), and is 7.0 Å thick, with its lowest 50% of atoms held and Si outermost. In rev-vdW-DF2 it had the lowest surface energy of 38 endings of 9 low-index faces that aren't polar, each in its smallest cell, at chemical potentials midway between those of the film's equilibria with its two neighbouring solids. In rev-vdW-DF2's tests of this slab with Cl, CO and an adatom, a finer k-mesh than the energies' moved an energy of adsorption by up to 0.02 eV (1.2%), and more held layers by 0.05 eV (3.8%), where the percentages are of those energies' mean size. The film is taken to be this form of the crystal, though it may grow in another, or be amorphous.", "method": "Plane-wave PAW DFT in our DFT code. rev-vdW-DF2 made the structures and vibrations, from starts that learned potentials proposed, and r²SCAN+rVV10, optB88-vdW and RPBE are single points on those structures. optB88-vdW is close kin to rev-vdW-DF2, so their agreement shows little, and RPBE has no dispersion, so it binds large fragments too weakly. A star marks what is adsorbed. Each fragment is alone in its cell on a clean face, where a film that grows is crowded and rough. Energies are electronic, with no zero-point energy unless they say so. The slab is Rh48Si48, with its lowest 48 atoms held, in a cell of 1.58 nm² by 25 Å, with a dipole correction. Its k-mesh is 2×2 shifted for structures and 2×2 shifted for energies, which are extrapolated from a Gaussian smearing of 0.2 eV. Each energy had a search for lower electronic states. rev-vdW-DF2's also tested for a magnet, and the other methods have spin only where it found one. Wavenumbers are with the slab held still, so by the reduced mass the stretch of a bond to one of its atoms is too low, by up to about half where that atom is much the lighter. Reactants and products are each at their lowest found, and apart, from runs that aren't among those timed here. For a metal complex that any cycle doses, a whole silane, H2, O2, O3 and N2O, that is only among the forms in which it lands from the gas. Free molecules and solids were relaxed in rev-vdW-DF2 too, in cells and meshes of their own, and each method has one cutoff for them and the slab. Atoms count as bonded within 1.22 times the sum of their covalent radii plus 0.1 Å, and hollows of different stacking aren't told apart.", "search": "The learned potential PET-MAD began 18 scans and 40 guesses with the bonds half made, and refined the lowest, which it also tried at 24 other places. Another learned potential climbed from 32 copies of the lowest tops. DFT tried 4 of the lowest paths, and a lower one may exist. Moves between sites and conformers are taken to be faster than the step. One calculator jumped between all these structures, which is the likely cause of any warning on its trajectory's energy.", "known_errors": ["Against 15 barriers of small molecules on Ru, Rh, Ir and NiAl, derived from measurements (three are those of functionals that match molecular beams, one of them RPBE), the mean absolute error was 0.41 eV (46% of the mean size) in rev-vdW-DF2, 0.50 (55%) in r²SCAN+rVV10, 0.35 (39%) in optB88-vdW and 0.16 (18%) in RPBE. On average rev-vdW-DF2 put the 7 from the gas 0.56 eV (77%) too low, the 5 splittings on the surface 0.29 eV (31%) too low and the 3 recombinations 0.28 eV (22%) too high. In rev-vdW-DF2, 29 differences between them of over 0.2 eV (0.87 on average) were 58% off, and 86% had the right sign. So rev-vdW-DF2 missed our pass mark (0.2 eV and 25%, with differences under 50% off and 85% right in sign). RPBE met it. Trends between faces are barely tested. No measured case had a halogen, a precursor or a large ligand, or was on Mo or a silicide.", "A random 162 steps were searched again on PET-MAD alone, about three times as hard and from another seed. In rev-vdW-DF2 its top was over 0.1 eV lower (about 14% of a typical barrier) in 24, and that much higher in 11. Only 10 of the lower ones were converged saddles that lead to the products, and those were at most 0.5 eV lower.", "As a test of the program alone, VASP made r²SCAN+rVV10 single points on the same structures for 1099 steps of smaller fragments without spin. Its barriers differed from our DFT code's by a mean 0.004 eV (0.6% of their mean size), and by at most 0.03."], "outcome": "The top is a saddle that was converged on DFT's forces, with a negative curvature along its mode. DFT relaxations from its two sides gave the structures before and after it. Those could stop at 0.05 eV/Å, so either may be a shelf and no true minimum.", "top_above_the_reactants_eV": {"rev-vdW-DF2": 0.6, "r²SCAN+rVV10": 0.84, "optB88-vdW": 0.63, "RPBE": 0.93, "range": "0.33 eV, 44% of their mean size (0.24 eV without RPBE)"}, "top_above_the_free_molecule_eV": {"rev-vdW-DF2": -1.31, "r²SCAN+rVV10": -1.3, "optB88-vdW": -1.33, "RPBE": 0.87, "range": "2.20 eV, 183% of their mean size (0.03 eV without RPBE)", "signs": "differ, but only by RPBE's"}, "reaction_energy_eV": {"rev-vdW-DF2": -2.2, "r²SCAN+rVV10": -2.25, "optB88-vdW": -2.0, "RPBE": -1.48, "range": "0.77 eV, 39% of their mean size (0.25 eV without RPBE)", "signs": "agree"}, "rates": {"about": "By transition-state theory, at kT/h over the highest in free energy of the top and the two sides, with no tunnelling, diffusion or count of equivalent paths. Where two fragments meet, a constant is per site, and is to be multiplied by both coverages. The adsorbate's atoms vibrate harmonically on a rigid slab, with imaginary modes and those under 50 cm⁻¹ raised to that, which understates the entropy of what is loosely bound.", "°C": [200, 300, 400], "forward": {"rev-vdW-DF2_zero_point_change_to_the_top_eV": -0.04, "rev-vdW-DF2_prefactor_over_the_top_at_300_°C_per_s": "4.2e+12", "log10_rate_constant_per_s": {"rev-vdW-DF2": [6.6, 7.7, 8.5], "r²SCAN+rVV10": [4.1, 5.6, 6.7], "optB88-vdW": [6.3, 7.4, 8.2], "RPBE": [3.1, 4.8, 6.0], "range": [3.5, 2.9, 2.5], "range_without_RPBE": [2.5, 2.1, 1.8]}}, "backward": {"rev-vdW-DF2_zero_point_change_to_the_top_eV": -0.04, "rev-vdW-DF2_prefactor_over_the_top_at_300_°C_per_s": "6.1e+12", "log10_rate_constant_per_s": {"rev-vdW-DF2": [-16.6, -11.4, -7.8], "r²SCAN+rVV10": [-19.7, -14.0, -10.0], "optB88-vdW": [-14.8, -10.0, -6.6], "RPBE": [-12.5, -8.1, -4.9], "range": [7.2, 5.9, 5.1], "range_without_RPBE": [4.9, 4.0, 3.4]}}, "from_the_gas": {"about": "Of an ideal gas that is trapped at every collision, and then either leaves or takes this step, on 15 sites a nm².", "collisions_per_site_and_s_at_10_Pa": [3700.0, 3400.0, 3100.0], "log10_chance_per_collision": {"rev-vdW-DF2": [0.0, 0.0, 0.0], "r²SCAN+rVV10": [0.0, 0.0, 0.0], "optB88-vdW": [0.0, 0.0, 0.0], "RPBE": [-16.8, -15.1, -13.8], "range": [16.8, 15.1, 13.8], "range_without_RPBE": [0.0, 0.0, 0.0]}}}, "in_rev-vdW-DF2": {"apart": {"cyclo[CH(SiI3)CHCHCHCH]*": "C to 1 Si (×2); C to 1 Rh", "I*": "I to 2 Rh and 1 Si", "cyclo[CH(SiI2)CHCHCHCH]*": "I to 1 Rh (×2); Si to 2 Rh; C to 1 Si (×2); C to 1 Rh (×2)"}, "along_the_path": {"before": {"eV_against_the_top_on_the_structures_mesh": -0.58, "parting_I1–Si2_Å": 2.52, "bonded": "C to 1 Si (×2); C to 1 Rh"}, "top": {"eV_against_the_top_on_the_structures_mesh": 0.0, "parting_I1–Si2_Å": 3.46, "bonded": "I to 2 Rh; I to 1 Rh and 1 Si; C to 1 Si (×2)"}, "after": {"eV_against_the_top_on_the_structures_mesh": -0.01, "parting_I1–Si2_Å": 3.63, "bonded": "I to 2 Rh; I to 1 Rh and 1 Si; C to 1 Si (×2)"}}, "at_the_top": {"bonds_to_the_slab_Å": {"I1–Rh(s)": [2.76, 2.86], "I3–Rh(s)": [3.02], "I3–Si(s)": [3.08], "C7–Si(s)": [1.94], "C13–Si(s)": [1.92]}, "own_bonds_Å": {"Si2–I3": 2.74, "Si2–I4": 2.54, "Si2–C5": 1.95, "C5–C7": 1.55, "C7–C9": 1.5, "C9–C11": 1.38, "C5–C13": 1.56, "C11–C13": 1.5}, "bader_charge_e": -1.53, "bader_charges_e": {"I1": -0.19, "Si2": 1.11, "I3": -0.29, "I4": -0.46, "C5": -0.6, "C7": -0.58, "C9": -0.08, "C11": -0.08, "C13": -0.59}, "work_function_eV": {"clean": 4.84, "with_it": 5.21}, "d_band_centre_of_the_bonded_atoms_when_clean_eV": -2.07, "largest_move_of_a_slab_atom_Å": 0.26, "wavenumbers_cm-1": "11i 22 30 49 56 60 69 78 104 119 142 178 202 262 282 315 352 480 633 661 731 748 762 867 878 894 955 972 985 1018 1075 1113 1183 1209 1218 1302 1459 2612 2950 2993 3086 3103", "structure_Å": "I1 0.00 0.00 1.83; Si2 -2.17 -1.94 3.70; I3 -0.62 -3.83 2.44; I4 -3.28 -3.42 5.44; C5 -3.46 -1.79 2.24; H6 -2.74 -2.03 1.41; C7 -4.69 -2.73 2.11; H8 -4.79 -3.52 2.86; C9 -5.87 -1.80 2.02; H10 -6.90 -2.14 2.09; C11 -5.48 -0.49 1.91; H12 -6.17 0.36 1.94; C13 -3.99 -0.33 2.03; H14 -3.67 0.41 2.78; Rh(s) 1.36 -0.62 -0.60; Rh(s) -1.30 0.35 -0.58; Rh(s) -0.92 -4.09 -0.55; Si(s) 1.12 -2.96 0.05; Si(s) -4.84 -3.27 0.26; Si(s) -3.55 0.09 0.21"}}, "notes": ["cyclo[CH(SiI3)CHCHCHCH]* is taken as it lands from the gas, with no full bond from its Si to the slab. A form with one may be much lower, and may be the one in which it lands on another face."], "run_times": ["a search for a fragment's poses with the learned potential PET-MAD (110 atoms): 1,206 s on 16 vCPUs (Intel Xeon).", "a search for a step's saddles with the learned potential PET-MAD (110 atoms): 883 s on 16 vCPUs (Intel Xeon).", "rev-vdW-DF2 search for a saddle and its ends in our DFT code, with the learned potential PET-MAD choosing the steps, 2 runs (110 atoms): 540 to 875 s each on 16 vCPUs (AMD EPYC).", "rev-vdW-DF2 relaxation of a slab in our DFT code (96 atoms): 34 s on 16 vCPUs (AMD EPYC).", "rev-vdW-DF2 single point on a slab in our DFT code, with a search for lower electronic states, 3 runs (96 to 110 atoms): 30 to 313 s each on 16 vCPUs (AMD EPYC).", "r²SCAN+rVV10 single point on a slab in our DFT code, with a search for lower electronic states, 2 runs (96 to 110 atoms): 138 to 163 s each on 16 vCPUs (AMD EPYC).", "optB88-vdW single point on a slab in our DFT code, with a search for lower electronic states, 2 runs (96 to 110 atoms): 26 to 69 s each on 16 vCPUs (AMD EPYC).", "RPBE single point on a slab in our DFT code, with a search for lower electronic states, 2 runs (96 to 110 atoms): 19 to 99 s each on 16 vCPUs (AMD EPYC, Intel Xeon).", "searches for saddles and their ends with a learned potential, and not DFT (110 atoms): 22 s on one shared H100.", "rev-vdW-DF2 force constants of an adsorbate by finite differences in our DFT code, 3 runs (110 atoms): 727 to 1,244 s each on 16 vCPUs (AMD EPYC, Intel Xeon)."]}